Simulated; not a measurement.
{"material": "NiGa on InAlP₂(110)", "family": "semiconductors under one contact", "design": {"semiconductor": "InAlP2", "face": "(110)", "contact": "NiGa"}, "name": "NiGa on InAlP₂(110)", "semiconductor": "InAlP2", "semiconductor_face": "(110)", "contact": "NiGa", "contact_structure": "CsCl type", "contact_space_group": "Pm-3m", "spin": "none, so any magnetic order is left out", "terminating_element": null, "segregated_element": null, "method": "Periodic cells of alternating semiconductor and contact, each with two interfaces and its own orientation of the contact, which takes the strain. The learned potential PET-MAD chose each cell's endings and arrangement. Our DFT code then relaxed all but the semiconductor's middle in r²SCAN (PAW, 480 eV). A barrier joins r²SCAN's Fermi level to the bulk's HSE06 band edges through the electrostatic potential in that middle, with spin–orbit coupling in the valence edge. It and the interface energy are means of the cell's two interfaces. The interface energy is against the bulk semiconductor and the strained contact, whose strain energy is the learned potential's, at the chemical potentials given, which are in the middle of any range that is left free, and against the pure element for any added atoms. That with no reservoir has each cell at the potentials that favour it least, of those that the two crystals allow with the difference between the two mixed elements held as given. A relaxation has settled once its forces are under 0.12 eV/Å and the next step promises under 0.03 eV, or once they are under 0.35 eV/Å and two steps have gained under 0.03 eV.", "check_against_measurements": {"summary": "The calculated electron barriers were compared with 84 published values, for cleanly laid metals and a few silicides on 16 semiconductors, and their difference between two semiconductors under one contact was 0.42 eV off (root mean square), or 0.38 eV without two partly finished cases. Diamond, SiC, GaN and ZnO were then set aside, as their barriers had been 0.6 to 1.2 eV off in separate checks of changing the contact, and on the other eleven it was 0.30 eV off, against 0.58 eV for predicting none, with barriers that were 0.16 eV too low on average, and nearly 0.4 eV on ZnS, ZnTe and CdTe. The difference between two contacts on one III–V crystal was worse than predicting none, and so was that between two nitrides or other such compounds on Si or Ge. On Ge, counting a later comparison, six of the seven contacts that were calculated under 0.35 eV measure 0.49 to 0.60. The ordered alloys, InAs, GaSb, AlSb, AlP, BP, BAs, BeTe, CdSe, the polar faces of CdS, compound contacts on any of these but Si and Ge, hole barriers, interface energies and the effect of changing the face are unchecked.", "properties": {"electron barrier": {"bar": "missed, with an error in a change of 0.42 eV, against a bar of 0.40 and 1.50 for predicting no change, once two partly finished cases are counted", "least_change_taken_as_resolved": "0.45 eV"}}, "failed": {"a barrier's change between two contacts on one III–V crystal": "an error in a change of 0.22 eV, against a bar of 0.40 and 0.17 for predicting no change", "a barrier's change between two nitrides or other such compounds on Si or Ge": "an error in a change of 0.36 eV, against a bar of 0.40 and 0.26 for predicting no change"}}, "notes": ["every interface is clean and at 0 K; the search lets the outer 3 to 4 Å of each crystal mix, which for a reactive metal can take up most or all of the contact, as that may be only 11 Å thick", "the search is short and can miss the lowest arrangement, and the barriers have no image lowering or band bending", "the k-mesh is shifted to leave out the zone's centre, so states at a band's very edge aren't sampled; a negative barrier means that the Fermi level lies in the band, and its size is rough", "VASP supplied the band edges' small steps from the k-mesh to the true extrema, and the spin–orbit shift", "the two mixed elements' chemical potentials differ as the energies of formation of InP and AlP do, or as nearly as the contact allows", "InAlP₂ is an ordered crystal, which stands for the alloy with equal parts"], "electron_barrier_eV": 1.01, "hole_barrier_eV": 1.23, "hse06_band_gap_eV": 2.23, "interface_energy_J_per_m2": 0.92, "interface_energy_with_no_reservoir_J_per_m2": 1.09, "values_are": "means over the cells", "cells_without_a_result": 0, "barrier_standard_error_eV": 0.08, "barrier_standard_error_is": "from the 0.14 eV by which such a contact's cells usually scatter", "chemical_potentials_against_the_elements_eV": {"In": -0.36, "Al": -1.1, "P": -0.36, "Ni": -0.36, "Ga": -0.36}, "cells": [{"contact_face": "(100)", "contact_strains_percent": [4.5, -1.1], "area_angstrom2": 68.5, "formula": "Al18Ga32In21Ni39P40", "electron_barrier_eV": 1.01, "hole_barrier_eV": 1.22, "interface_energy_J_per_m2": 0.91, "rough_electron_barriers_at_the_semiconductors_upper_and_lower_faces_from_the_field_in_its_middle_eV": [1.18, 0.84], "k_mesh": [6, 2, 1], "largest_force_eV_per_angstrom": 0.051, "relaxation_settled": true, "thickest_mixed_layer_angstrom": 0.0, "contact_atoms": 71, "contact_atoms_over_3.6_angstrom_from_the_semiconductors": 42, "structure_from_the_learned_potential": {"lattice_angstrom": [[0.0, 5.692, 0.0], [-12.035, 0.0, 0.0], [2.088, -0.26, 38.679]], "species": ["Ni", "Ni", "Ni", "Ni", "Ni", "Ni", "Ni", "Ni", "Ga", "Ga", "Ga", "Ga", "Ga", "Ga", "Ga", "Ga", "Ni", "Ni", "Ni", "Ni", "Ni", "Ni", "Ni", "Ni", "P", "P", "In", "In", "In", "P", "P", "Al", "P", "P", "Al", "Al", "P", "In", "In", "P", "In", "P", "P", "Al", "P", "Al", "P", "Al", "P", "In", "In", "In", "P", "P", "P", "Al", "P", "Al", "P", "Al", "P", "In", "In", "In", "P", "P", "P", "Al", "P", "Al", "P", "Al", "P", "In", "In", "In", "P", "P", "P", "Al", "P", "Al", "P", "Al", "P", "P", "P", "P", "In", "In", "In", "Al", "P", "Al", "P", "Al", "P", "P", "P", "In", "In", "P", "In", "Ni", "Ni", "Ni", "Ni", "Ni", "Ni", "Ni", "Ga", "Ga", "Ga", "Ga", "Ga", "Ga", "Ga", "Ga", "Ni", "Ni", "Ni", "Ni", "Ni", "Ni", "Ni", "Ni", "Ga", "Ga", "Ga", "Ga", "Ga", "Ga", "Ga", "Ga", "Ni", "Ni", "Ni", "Ni", "Ni", "Ni", "Ni", "Ni", "Ga", "Ga", "Ga", "Ga", "Ga", "Ga", "Ga", "Ga"], "cartesian_positions_angstrom": [[-6.456, 3.527, -16.738], [-9.52, 0.698, -16.742], [-6.484, 0.699, -16.734], [-9.549, 3.528, -16.749], [-3.498, 0.672, -16.514], [-0.521, 0.672, -16.538], [-3.533, 3.54, -16.506], [-0.483, 3.539, -16.518], [-8.007, 4.937, -15.478], [-8.008, 2.144, -15.426], [-10.947, 2.096, -15.219], [-5.08, 2.097, -15.197], [-2.001, 2.121, -15.104], [-5.094, 4.97, -15.146], [-10.935, 4.97, -15.168], [-2.001, 4.913, -15.072], [-6.716, 0.654, -13.957], [-9.315, 0.654, -13.973], [-6.696, 3.602, -13.858], [-9.334, 3.602, -13.872], [-0.417, 0.641, -13.813], [-3.577, 0.641, -13.794], [-0.289, 3.559, -13.771], [-3.706, 3.56, -13.754], [-8.02, 2.12, -12.736], [-8.022, 5.018, -12.638], [-5.218, 2.136, -12.249], [-10.814, 2.13, -12.263], [-1.993, 2.188, -12.249], [-3.135, 4.93, -12.106], [-0.854, 4.93, -12.114], [-8.02, 5.727, -10.273], [-10.132, 1.199, -10.034], [-5.901, 1.195, -10.029], [-3.868, 5.668, -9.911], [-0.126, 5.667, -9.914], [-1.996, 1.421, -9.848], [-9.994, 2.821, -8.066], [-6.047, 2.823, -8.064], [-8.021, 4.429, -8.164], [-2.001, 2.943, -7.892], [-4.037, 4.365, -7.965], [-12.0, 4.366, -7.966], [-8.024, 0.0, -6.018], [-10.03, 1.294, -6.018], [-4.012, 0.0, -6.018], [-6.018, 1.294, -6.018], [-12.035, 0.0, -6.018], [-2.006, 1.294, -6.018], [-10.03, 2.846, -4.012], [-6.018, 2.846, -4.012], [-2.006, 2.846, -4.012], [-8.024, 4.398, -4.012], [-4.012, 4.398, -4.012], [-12.035, 4.398, -4.012], [-8.024, 0.0, -2.006], [-10.03, 1.294, -2.006], [-4.012, 0.0, -2.006], [-6.018, 1.294, -2.006], [-12.035, 0.0, -2.006], [-2.006, 1.294, -2.006], [-10.03, 2.846, 0.0], [-6.018, 2.846, 0.0], [-2.006, 2.846, 0.0], [-8.024, 4.398, 0.0], [-4.012, 4.398, 0.0], [-12.035, 4.398, 0.0], [-8.024, 0.0, 2.006], [-10.03, 1.294, 2.006], [-4.012, 0.0, 2.006], [-6.018, 1.294, 2.006], [-12.035, 0.0, 2.006], [-2.006, 1.294, 2.006], [-10.03, 2.846, 4.012], [-6.018, 2.846, 4.012], [-2.006, 2.846, 4.012], [-8.024, 4.398, 4.012], [-4.012, 4.398, 4.012], [-12.035, 4.398, 4.012], [-8.024, 0.0, 6.018], [-10.03, 1.294, 6.018], [-4.012, 0.0, 6.018], [-6.018, 1.294, 6.018], [-12.035, 0.0, 6.018], [-2.006, 1.294, 6.018], [-8.052, 4.332, 7.963], [-3.98, 4.379, 7.998], [-0.014, 4.432, 8.068], [-6.0, 2.864, 8.015], [-1.977, 2.839, 8.029], [-10.091, 2.833, 8.06], [-8.063, 5.63, 9.911], [-6.024, 1.19, 9.911], [-3.971, 5.672, 9.975], [-10.052, 1.258, 10.061], [-0.051, 5.695, 10.118], [-2.019, 1.359, 10.065], [-8.14, 4.69, 12.094], [-3.841, 4.686, 12.141], [-5.991, 1.992, 12.254], [-1.863, 2.666, 12.278], [-0.176, 4.702, 12.321], [-9.799, 1.893, 12.511], [-5.998, 4.711, 12.561], [-10.112, 4.46, 13.026], [-7.749, 0.447, 13.744], [-1.36, 0.401, 13.691], [-7.753, 3.246, 13.759], [-4.249, 3.24, 13.758], [-4.22, 0.398, 13.793], [-11.859, 1.852, 14.849], [-11.821, 4.688, 14.913], [-5.973, 4.699, 14.965], [-5.96, 1.821, 15.03], [-2.758, 1.866, 15.017], [-2.782, 4.672, 15.079], [-9.046, 1.838, 15.193], [-9.069, 4.702, 15.189], [-4.386, 3.277, 16.412], [-1.27, 0.415, 16.398], [-7.435, 3.291, 16.485], [-7.459, 0.399, 16.511], [-10.572, 3.24, 16.511], [-4.412, 0.416, 16.465], [-1.267, 3.286, 16.426], [-10.52, 0.446, 16.565], [-8.989, 1.858, 17.902], [-5.911, 1.851, 17.821], [-2.821, 1.846, 17.781], [-11.978, 1.841, 17.921], [-9.008, 4.682, 17.896], [-5.896, 4.688, 17.821], [-2.831, 4.699, 17.811], [-11.957, 4.701, 17.923], [-7.464, 0.421, 19.229], [-4.333, 0.435, 19.184], [-1.4, 0.424, 19.302], [-10.502, 0.428, 19.344], [-7.463, 3.277, 19.216], [-4.328, 3.263, 19.171], [-1.398, 3.273, 19.301], [-10.503, 3.268, 19.334], [-8.989, 1.845, 20.663], [-5.897, 1.857, 20.532], [-2.857, 1.845, 20.653], [-11.97, 1.854, 20.762], [-8.986, 4.7, 20.673], [-5.89, 4.692, 20.528], [-2.868, 4.7, 20.662], [-11.968, 4.685, 20.759]]}, "structure_relaxed_in_r2scan": {"lattice_angstrom": [[0.0, 5.692, 0.0], [-12.035, 0.0, 0.0], [2.091, -0.261, 38.668]], "species": ["Ni", "Ni", "Ni", "Ni", "Ni", "Ni", "Ni", "Ni", "Ga", "Ga", "Ga", "Ga", "Ga", "Ga", "Ga", "Ga", "Ni", "Ni", "Ni", "Ni", "Ni", "Ni", "Ni", "Ni", "P", "P", "In", "In", "In", "P", "P", "Al", "P", "P", "Al", "Al", "P", "In", "In", "P", "In", "P", "P", "Al", "P", "Al", "P", "Al", "P", "In", "In", "In", "P", "P", "P", "Al", "P", "Al", "P", "Al", "P", "In", "In", "In", "P", "P", "P", "Al", "P", "Al", "P", "Al", "P", "In", "In", "In", "P", "P", "P", "Al", "P", "Al", "P", "Al", "P", "P", "P", "P", "In", "In", "In", "Al", "P", "Al", "P", "Al", "P", "P", "P", "In", "In", "P", "In", "Ni", "Ni", "Ni", "Ni", "Ni", "Ni", "Ni", "Ga", "Ga", "Ga", "Ga", "Ga", "Ga", "Ga", "Ga", "Ni", "Ni", "Ni", "Ni", "Ni", "Ni", "Ni", "Ni", "Ga", "Ga", "Ga", "Ga", "Ga", "Ga", "Ga", "Ga", "Ni", "Ni", "Ni", "Ni", "Ni", "Ni", "Ni", "Ni", "Ga", "Ga", "Ga", "Ga", "Ga", "Ga", "Ga", "Ga"], "cartesian_positions_angstrom": [[-6.418, 3.516, -16.728], [-9.511, 0.699, -16.748], [-6.488, 0.704, -16.727], [-9.581, 3.522, -16.742], [-3.484, 0.673, -16.486], [-0.537, 0.671, -16.521], [-3.542, 3.533, -16.467], [-0.484, 3.535, -16.492], [-8.007, 4.918, -15.518], [-8.01, 2.159, -15.426], [-10.955, 2.094, -15.232], [-5.077, 2.092, -15.201], [-2.004, 2.121, -15.102], [-5.096, 4.967, -15.162], [-10.938, 4.964, -15.189], [-2.007, 4.912, -15.087], [-6.732, 0.639, -13.982], [-9.31, 0.638, -13.997], [-6.714, 3.627, -13.826], [-9.325, 3.625, -13.848], [-0.412, 0.641, -13.829], [-3.586, 0.64, -13.8], [-0.296, 3.562, -13.768], [-3.706, 3.567, -13.743], [-8.021, 2.101, -12.734], [-8.027, 5.033, -12.628], [-5.227, 2.137, -12.266], [-10.809, 2.134, -12.283], [-1.997, 2.187, -12.255], [-3.128, 4.939, -12.103], [-0.852, 4.938, -12.115], [-8.021, 5.763, -10.272], [-10.145, 1.203, -10.036], [-5.892, 1.195, -10.028], [-3.863, 5.669, -9.905], [-0.129, 5.667, -9.911], [-1.995, 1.415, -9.848], [-9.994, 2.828, -8.065], [-6.048, 2.828, -8.064], [-8.021, 4.44, -8.164], [-2.0, 2.939, -7.896], [-4.036, 4.363, -7.962], [-12.002, 4.366, -7.964], [-8.024, 0.0, -6.018], [-10.03, 1.294, -6.018], [-4.012, 0.0, -6.018], [-6.018, 1.294, -6.018], [-12.035, 0.0, -6.018], [-2.006, 1.294, -6.018], [-10.03, 2.846, -4.012], [-6.018, 2.846, -4.012], [-2.006, 2.846, -4.012], [-8.024, 4.398, -4.012], [-4.012, 4.398, -4.012], [-12.035, 4.398, -4.012], [-8.024, 0.0, -2.006], [-10.03, 1.294, -2.006], [-4.012, 0.0, -2.006], [-6.018, 1.294, -2.006], [-12.035, 0.0, -2.006], [-2.006, 1.294, -2.006], [-10.03, 2.846, 0.0], [-6.018, 2.846, 0.0], [-2.006, 2.846, 0.0], [-8.024, 4.398, 0.0], [-4.012, 4.398, 0.0], [-12.035, 4.398, 0.0], [-8.024, 0.0, 2.006], [-10.03, 1.294, 2.006], [-4.012, 0.0, 2.006], [-6.018, 1.294, 2.006], [-12.035, 0.0, 2.006], [-2.006, 1.294, 2.006], [-10.03, 2.846, 4.012], [-6.018, 2.846, 4.012], [-2.006, 2.846, 4.012], [-8.024, 4.398, 4.012], [-4.012, 4.398, 4.012], [-12.035, 4.398, 4.012], [-8.024, 0.0, 6.018], [-10.03, 1.294, 6.018], [-4.012, 0.0, 6.018], [-6.018, 1.294, 6.018], [-12.035, 0.0, 6.018], [-2.006, 1.294, 6.018], [-8.052, 4.336, 7.967], [-3.982, 4.378, 7.994], [-0.012, 4.43, 8.062], [-6.001, 2.872, 8.016], [-1.976, 2.844, 8.027], [-10.087, 2.836, 8.066], [-8.068, 5.648, 9.916], [-6.021, 1.19, 9.897], [-3.956, 5.685, 9.968], [-10.056, 1.264, 10.07], [-0.047, 5.692, 10.12], [-2.011, 1.359, 10.056], [-8.107, 4.692, 12.108], [-3.833, 4.704, 12.145], [-6.001, 1.993, 12.255], [-1.863, 2.658, 12.289], [-0.144, 4.675, 12.321], [-9.845, 1.891, 12.537], [-5.988, 4.665, 12.614], [-10.07, 4.456, 13.026], [-7.746, 0.456, 13.76], [-1.357, 0.395, 13.68], [-7.781, 3.225, 13.765], [-4.203, 3.225, 13.738], [-4.231, 0.406, 13.8], [-11.861, 1.85, 14.84], [-11.839, 4.684, 14.915], [-5.969, 4.694, 14.997], [-5.97, 1.829, 15.029], [-2.734, 1.863, 15.019], [-2.768, 4.676, 15.079], [-9.05, 1.83, 15.216], [-9.064, 4.712, 15.201], [-4.366, 3.262, 16.388], [-1.268, 0.418, 16.4], [-7.438, 3.286, 16.479], [-7.45, 0.408, 16.524], [-10.578, 3.245, 16.47], [-4.414, 0.431, 16.446], [-1.263, 3.276, 16.409], [-10.524, 0.445, 16.543], [-9.003, 1.867, 17.908], [-5.902, 1.855, 17.822], [-2.825, 1.844, 17.788], [-11.966, 1.846, 17.915], [-9.027, 4.675, 17.899], [-5.881, 4.682, 17.817], [-2.836, 4.698, 17.805], [-11.947, 4.696, 17.909], [-7.462, 0.414, 19.208], [-4.33, 0.434, 19.189], [-1.396, 0.418, 19.266], [-10.505, 0.429, 19.337], [-7.453, 3.282, 19.207], [-4.329, 3.26, 19.16], [-1.39, 3.279, 19.264], [-10.514, 3.266, 19.334], [-9.002, 1.841, 20.653], [-5.9, 1.863, 20.53], [-2.829, 1.841, 20.64], [-11.982, 1.858, 20.76], [-8.994, 4.7, 20.664], [-5.885, 4.684, 20.526], [-2.85, 4.7, 20.652], [-11.98, 4.678, 20.748]]}}, {"contact_face": "(110)", "contact_strains_percent": [-1.1, -1.4], "area_angstrom2": 68.5, "formula": "Al20Ga42In21Ni39P42", "electron_barrier_eV": 1.0, "hole_barrier_eV": 1.24, "interface_energy_J_per_m2": 0.93, "rough_electron_barriers_at_the_semiconductors_upper_and_lower_faces_from_the_field_in_its_middle_eV": [0.91, 1.08], "k_mesh": [4, 4, 1], "largest_force_eV_per_angstrom": 0.046, "relaxation_settled": true, "thickest_mixed_layer_angstrom": 0.0, "contact_atoms": 81, "contact_atoms_over_3.6_angstrom_from_the_semiconductors": 61, "structure_from_the_learned_potential": {"lattice_angstrom": [[4.012, 5.692, 0.0], [-8.024, 5.692, 0.0], [5.11, 0.489, 42.582]], "species": ["Ga", "Ga", "Ga", "Ni", "Ga", "Ga", "Ni", "Ga", "Ni", "Ni", "Ni", "Ni", "Ni", "Ni", "Ga", "Ga", "Ga", "Ni", "Ga", "Ga", "Ga", "In", "P", "In", "In", "P", "P", "P", "P", "Al", "P", "Al", "Al", "In", "In", "In", "P", "P", "P", "Al", "P", "Al", "P", "Al", "P", "In", "In", "In", "P", "P", "P", "Al", "P", "Al", "P", "Al", "P", "In", "In", "In", "P", "P", "P", "Al", "P", "Al", "P", "Al", "P", "In", "In", "In", "P", "P", "P", "Al", "P", "Al", "P", "Al", "P", "P", "P", "P", "In", "In", "In", "Al", "Al", "P", "Al", "P", "P", "P", "P", "In", "P", "In", "In", "Al", "P", "Al", "Ga", "P", "P", "Ga", "Ga", "Ga", "Ga", "Ni", "Ni", "Ni", "Ni", "Ga", "Ni", "Ni", "Ni", "Ni", "Ni", "Ni", "Ga", "Ni", "Ga", "Ni", "Ga", "Ga", "Ga", "Ga", "Ni", "Ga", "Ni", "Ga", "Ni", "Ga", "Ni", "Ga", "Ni", "Ga", "Ni", "Ga", "Ni", "Ga", "Ni", "Ga", "Ni", "Ga", "Ni", "Ga", "Ni", "Ga", "Ni", "Ga", "Ni", "Ga", "Ni", "Ga", "Ni", "Ga", "Ni", "Ga", "Ni", "Ga", "Ni", "Ga"], "cartesian_positions_angstrom": [[-0.928, 1.964, -16.399], [0.387, 6.673, -16.337], [-2.185, 5.687, -16.296], [-1.633, 8.091, -16.448], [-5.024, 4.753, -16.207], [1.857, 2.85, -16.201], [-3.026, 3.356, -16.393], [-3.62, 9.483, -16.099], [-4.172, 7.102, -16.228], [-0.09, 4.276, -16.233], [-7.021, 6.133, -16.152], [2.436, 5.258, -16.072], [1.83, 7.268, -14.414], [0.368, 2.403, -14.373], [-1.621, 3.971, -14.403], [-0.274, 8.43, -14.349], [-2.704, 7.376, -14.27], [-3.702, 5.215, -14.229], [-5.591, 6.729, -14.206], [0.837, 5.13, -14.074], [3.709, 5.792, -13.977], [-6.059, 8.449, -12.14], [-3.915, 4.464, -12.118], [-2.056, 2.597, -12.044], [-1.987, 8.661, -12.002], [-4.077, 10.119, -12.038], [-0.032, 4.38, -11.969], [-6.014, 6.977, -10.063], [-1.995, 7.03, -10.059], [-3.991, 5.72, -10.088], [2.025, 6.94, -9.958], [-3.998, 11.363, -10.015], [-0.007, 5.714, -10.006], [-6.02, 8.528, -8.044], [-1.988, 8.546, -8.019], [-2.013, 2.872, -8.002], [-4.008, 4.429, -8.058], [-4.005, 10.075, -8.015], [0.001, 4.398, -8.019], [-4.012, 5.692, -6.018], [-2.006, 6.986, -6.018], [-8.024, 5.692, -6.018], [-6.018, 6.986, -6.018], [0.0, 5.692, -6.018], [2.006, 6.986, -6.018], [-2.006, 8.538, -4.012], [2.006, 2.846, -4.012], [-2.006, 2.846, -4.012], [-4.012, 4.398, -4.012], [-4.012, 10.09, -4.012], [0.0, 4.398, -4.012], [-4.012, 5.692, -2.006], [-2.006, 6.986, -2.006], [-8.024, 5.692, -2.006], [-6.018, 6.986, -2.006], [0.0, 5.692, -2.006], [2.006, 6.986, -2.006], [-2.006, 8.538, 0.0], [2.006, 2.846, 0.0], [-2.006, 2.846, 0.0], [-4.012, 4.398, 0.0], [-4.012, 10.09, 0.0], [0.0, 4.398, 0.0], [-4.012, 5.692, 2.006], [-2.006, 6.986, 2.006], [-8.024, 5.692, 2.006], [-6.018, 6.986, 2.006], [0.0, 5.692, 2.006], [2.006, 6.986, 2.006], [-2.006, 8.538, 4.012], [2.006, 2.846, 4.012], [-2.006, 2.846, 4.012], [-4.012, 4.398, 4.012], [-4.012, 10.09, 4.012], [0.0, 4.398, 4.012], [-4.012, 5.692, 6.018], [-2.006, 6.986, 6.018], [-8.024, 5.692, 6.018], [-6.018, 6.986, 6.018], [0.0, 5.692, 6.018], [2.006, 6.986, 6.018], [-4.01, 10.066, 7.999], [-0.01, 4.373, 8.004], [-4.017, 4.415, 8.062], [-2.026, 2.85, 8.002], [-2.0, 8.528, 8.037], [-6.02, 8.518, 8.042], [-4.011, 11.368, 9.971], [-0.034, 5.661, 9.989], [1.983, 6.924, 9.966], [-3.993, 5.72, 10.069], [-1.993, 7.01, 10.097], [-6.02, 6.978, 10.089], [-4.026, 10.074, 11.95], [-0.07, 4.348, 11.961], [-2.056, 2.781, 11.939], [-3.997, 4.4, 12.08], [-2.021, 8.571, 12.127], [-6.039, 8.536, 12.11], [-4.116, 11.373, 13.907], [1.885, 6.842, 13.913], [-0.18, 5.586, 13.981], [-3.302, 4.934, 14.269], [-2.12, 7.159, 14.256], [-6.44, 7.29, 14.304], [0.746, 3.283, 15.828], [-1.928, 2.445, 15.874], [-5.674, 5.314, 15.932], [-4.504, 9.985, 15.954], [1.339, 5.666, 15.97], [-2.43, 8.748, 15.936], [-3.109, 6.329, 16.154], [-1.159, 4.691, 16.026], [-0.614, 7.172, 16.208], [-5.201, 7.63, 16.098], [-3.839, 3.843, 16.252], [2.15, 3.821, 17.926], [-0.544, 2.86, 17.989], [-3.13, 10.456, 18.04], [0.898, 7.638, 18.041], [2.881, 6.185, 17.889], [-4.546, 5.772, 18.155], [-3.768, 8.071, 17.953], [-1.79, 6.67, 18.302], [-6.579, 7.142, 17.989], [0.17, 5.239, 18.088], [-2.51, 4.4, 18.109], [-1.163, 9.052, 18.16], [1.536, 5.727, 20.087], [-1.84, 2.409, 20.087], [-2.529, 8.582, 20.12], [-5.851, 5.268, 20.146], [-1.154, 4.775, 20.169], [-0.463, 7.166, 20.196], [0.142, 0.979, 20.049], [0.851, 3.351, 20.038], [-5.167, 7.637, 20.063], [-4.515, 9.994, 20.036], [-3.824, 3.854, 20.201], [-3.181, 6.209, 20.225], [2.192, 3.823, 22.101], [2.848, 6.201, 22.151], [-1.814, 6.678, 22.291], [-1.163, 9.051, 22.204], [-0.493, 2.893, 22.082], [0.188, 5.258, 22.202], [-3.174, 10.471, 22.172], [-6.522, 7.149, 22.11], [-4.512, 5.728, 22.251], [-3.827, 8.1, 22.166], [0.843, 7.626, 22.192], [-2.492, 4.314, 22.234], [-5.188, 7.636, 24.15], [-4.489, 10.004, 24.224], [-1.196, 4.791, 24.298], [-0.486, 7.143, 24.336], [0.192, 0.983, 24.184], [0.827, 3.37, 24.14], [-2.464, 8.584, 24.238], [-5.814, 5.262, 24.283], [-3.835, 3.826, 24.275], [-3.19, 6.198, 24.329], [1.519, 5.729, 24.264], [-1.844, 2.402, 24.185]]}, "structure_relaxed_in_r2scan": {"lattice_angstrom": [[4.012, 5.692, 0.0], [-8.024, 5.692, 0.0], [5.144, 0.443, 42.6]], "species": ["Ga", "Ga", "Ga", "Ni", "Ga", "Ga", "Ni", "Ga", "Ni", "Ni", "Ni", "Ni", "Ni", "Ni", "Ga", "Ga", "Ga", "Ni", "Ga", "Ga", "Ga", "In", "P", "In", "In", "P", "P", "P", "P", "Al", "P", "Al", "Al", "In", "In", "In", "P", "P", "P", "Al", "P", "Al", "P", "Al", "P", "In", "In", "In", "P", "P", "P", "Al", "P", "Al", "P", "Al", "P", "In", "In", "In", "P", "P", "P", "Al", "P", "Al", "P", "Al", "P", "In", "In", "In", "P", "P", "P", "Al", "P", "Al", "P", "Al", "P", "P", "P", "P", "In", "In", "In", "Al", "Al", "P", "Al", "P", "P", "P", "P", "In", "P", "In", "In", "Al", "P", "Al", "Ga", "P", "P", "Ga", "Ga", "Ga", "Ga", "Ni", "Ni", "Ni", "Ni", "Ga", "Ni", "Ni", "Ni", "Ni", "Ni", "Ni", "Ga", "Ni", "Ga", "Ni", "Ga", "Ga", "Ga", "Ga", "Ni", "Ga", "Ni", "Ga", "Ni", "Ga", "Ni", "Ga", "Ni", "Ga", "Ni", "Ga", "Ni", "Ga", "Ni", "Ga", "Ni", "Ga", "Ni", "Ga", "Ni", "Ga", "Ni", "Ga", "Ni", "Ga", "Ni", "Ga", "Ni", "Ga", "Ni", "Ga", "Ni", "Ga", "Ni", "Ga"], "cartesian_positions_angstrom": [[-0.95, 1.959, -16.402], [0.382, 6.668, -16.347], [-2.19, 5.682, -16.293], [-1.648, 8.104, -16.462], [-5.036, 4.759, -16.169], [1.847, 2.854, -16.201], [-3.039, 3.337, -16.452], [-3.648, 9.483, -16.11], [-4.182, 7.088, -16.22], [-0.097, 4.277, -16.271], [-7.035, 6.142, -16.151], [2.423, 5.252, -16.044], [1.8, 7.262, -14.412], [0.35, 2.398, -14.386], [-1.638, 3.957, -14.443], [-0.28, 8.445, -14.382], [-2.682, 7.378, -14.294], [-3.701, 5.22, -14.198], [-5.593, 6.739, -14.208], [0.835, 5.096, -14.092], [3.697, 5.785, -13.994], [-6.052, 8.438, -12.138], [-3.907, 4.435, -12.087], [-2.033, 2.611, -12.043], [-1.987, 8.64, -11.997], [-4.069, 10.121, -12.047], [-0.021, 4.385, -11.962], [-6.011, 6.976, -10.051], [-1.993, 7.007, -10.049], [-3.996, 5.708, -10.072], [2.037, 6.945, -9.951], [-3.992, 11.358, -10.014], [0.013, 5.712, -9.994], [-6.015, 8.526, -8.045], [-1.99, 8.537, -8.026], [-2.008, 2.874, -8.008], [-4.009, 4.418, -8.044], [-4.002, 10.072, -8.011], [0.008, 4.396, -8.009], [-4.012, 5.692, -6.018], [-2.006, 6.986, -6.018], [-8.024, 5.692, -6.018], [-6.018, 6.986, -6.018], [0.0, 5.692, -6.018], [2.006, 6.986, -6.018], [-2.006, 8.538, -4.012], [2.006, 2.846, -4.012], [-2.006, 2.846, -4.012], [-4.012, 4.398, -4.012], [-4.012, 10.09, -4.012], [0.0, 4.398, -4.012], [-4.012, 5.692, -2.006], [-2.006, 6.986, -2.006], [-8.024, 5.692, -2.006], [-6.018, 6.986, -2.006], [0.0, 5.692, -2.006], [2.006, 6.986, -2.006], [-2.006, 8.538, 0.0], [2.006, 2.846, 0.0], [-2.006, 2.846, 0.0], [-4.012, 4.398, 0.0], [-4.012, 10.09, 0.0], [0.0, 4.398, 0.0], [-4.012, 5.692, 2.006], [-2.006, 6.986, 2.006], [-8.024, 5.692, 2.006], [-6.018, 6.986, 2.006], [0.0, 5.692, 2.006], [2.006, 6.986, 2.006], [-2.006, 8.538, 4.012], [2.006, 2.846, 4.012], [-2.006, 2.846, 4.012], [-4.012, 4.398, 4.012], [-4.012, 10.09, 4.012], [0.0, 4.398, 4.012], [-4.012, 5.692, 6.018], [-2.006, 6.986, 6.018], [-8.024, 5.692, 6.018], [-6.018, 6.986, 6.018], [0.0, 5.692, 6.018], [2.006, 6.986, 6.018], [-4.009, 10.065, 7.99], [-0.006, 4.375, 8.004], [-4.014, 4.422, 8.055], [-2.027, 2.852, 8.01], [-1.994, 8.53, 8.041], [-6.018, 8.514, 8.052], [-4.011, 11.368, 9.966], [-0.032, 5.667, 9.996], [1.988, 6.93, 9.966], [-3.986, 5.725, 10.074], [-1.99, 7.022, 10.086], [-6.022, 6.979, 10.088], [-4.04, 10.066, 11.928], [-0.07, 4.355, 11.966], [-2.053, 2.782, 11.94], [-3.985, 4.41, 12.084], [-2.019, 8.589, 12.113], [-6.05, 8.523, 12.122], [-4.144, 11.356, 13.884], [1.866, 6.829, 13.906], [-0.207, 5.599, 13.987], [-3.236, 4.959, 14.267], [-2.123, 7.203, 14.242], [-6.471, 7.271, 14.311], [0.746, 3.266, 15.832], [-1.908, 2.405, 15.896], [-5.646, 5.319, 15.952], [-4.515, 10.008, 15.961], [1.331, 5.666, 15.962], [-2.439, 8.765, 15.915], [-3.099, 6.334, 16.16], [-1.163, 4.655, 16.027], [-0.639, 7.166, 16.208], [-5.195, 7.634, 16.097], [-3.824, 3.842, 16.235], [2.134, 3.826, 17.912], [-0.538, 2.844, 17.992], [-3.114, 10.479, 18.018], [0.874, 7.632, 18.044], [2.87, 6.177, 17.899], [-4.508, 5.766, 18.185], [-3.77, 8.088, 17.95], [-1.816, 6.636, 18.312], [-6.553, 7.149, 18.01], [0.163, 5.234, 18.085], [-2.499, 4.368, 18.102], [-1.175, 9.038, 18.142], [1.515, 5.719, 20.1], [-1.858, 2.408, 20.081], [-2.541, 8.605, 20.101], [-5.87, 5.28, 20.142], [-1.152, 4.765, 20.167], [-0.482, 7.167, 20.202], [0.126, 1.003, 20.037], [0.861, 3.352, 20.038], [-5.136, 7.639, 20.086], [-4.519, 10.008, 20.026], [-3.846, 3.871, 20.168], [-3.163, 6.218, 20.255], [2.197, 3.825, 22.114], [2.837, 6.207, 22.158], [-1.807, 6.688, 22.332], [-1.17, 9.058, 22.205], [-0.5, 2.9, 22.059], [0.184, 5.262, 22.216], [-3.193, 10.487, 22.178], [-6.53, 7.155, 22.106], [-4.515, 5.732, 22.243], [-3.814, 8.108, 22.174], [0.838, 7.64, 22.184], [-2.492, 4.323, 22.247], [-5.199, 7.636, 24.136], [-4.474, 9.989, 24.225], [-1.189, 4.784, 24.366], [-0.471, 7.13, 24.354], [0.205, 0.957, 24.205], [0.813, 3.36, 24.13], [-2.46, 8.557, 24.264], [-5.8, 5.242, 24.278], [-3.829, 3.81, 24.276], [-3.194, 6.18, 24.347], [1.528, 5.716, 24.307], [-1.84, 2.387, 24.19]]}}, {"contact_face": "(110)", "contact_strains_percent": [-1.1, -1.4], "area_angstrom2": 45.7, "formula": "Al14Ga28In14Ni28P28", "electron_barrier_eV": 1.01, "hole_barrier_eV": 1.22, "interface_energy_J_per_m2": 0.91, "rough_electron_barriers_at_the_semiconductors_upper_and_lower_faces_from_the_field_in_its_middle_eV": [1.15, 0.87], "k_mesh": [4, 4, 1], "largest_force_eV_per_angstrom": 0.057, "relaxation_settled": true, "thickest_mixed_layer_angstrom": 0.1, "contact_atoms": 56, "contact_atoms_over_3.6_angstrom_from_the_semiconductors": 40, "structure_from_the_learned_potential": {"lattice_angstrom": [[4.012, 5.692, 0.0], [-4.012, 5.692, 0.0], [0.011, -2.134, 42.435]], "species": ["Ga", "Ga", "Ga", "Ga", "Ni", "Ni", "Ni", "Ni", "Ga", "Ga", "Ga", "Ga", "Ni", "Ni", "Ni", "Ni", "P", "P", "Ni", "Al", "Al", "In", "P", "P", "In", "P", "P", "Al", "Al", "In", "In", "P", "P", "Al", "P", "Al", "P", "In", "In", "P", "P", "Al", "P", "Al", "P", "In", "In", "P", "P", "Al", "P", "Al", "P", "In", "In", "P", "P", "Al", "P", "Al", "P", "P", "P", "In", "In", "Al", "Al", "P", "P", "P", "P", "In", "In", "Ga", "Ga", "Ga", "Ga", "Ni", "Ni", "Ni", "Ni", "Ni", "Ni", "Ni", "Ga", "Ga", "Ga", "Ga", "Ni", "Ga", "Ni", "Ga", "Ni", "Ga", "Ni", "Ga", "Ni", "Ga", "Ni", "Ga", "Ni", "Ga", "Ni", "Ga", "Ni", "Ga", "Ni", "Ga", "Ni", "Ga", "Ni", "Ga"], "cartesian_positions_angstrom": [[-2.014, 7.63, -17.837], [2.001, 7.626, -17.844], [-2.011, 4.803, -17.814], [1.997, 4.809, -17.814], [-0.008, 6.217, -17.866], [-0.007, 9.072, -17.843], [-0.005, 0.531, -17.881], [-0.007, 3.346, -17.783], [-0.002, 7.662, -15.884], [-0.003, 4.776, -15.771], [-0.006, 1.897, -15.784], [-0.003, 10.495, -15.771], [-2.014, 3.412, -15.717], [2.008, 3.405, -15.714], [-2.008, 6.142, -15.567], [2.003, 6.134, -15.565], [1.927, 7.681, -13.96], [-1.94, 7.678, -13.95], [-0.004, 6.392, -13.818], [-2.008, 4.675, -13.604], [2.003, 4.665, -13.602], [-0.016, 2.038, -12.287], [0.001, 10.508, -12.216], [0.0, 4.685, -12.166], [-0.006, 7.983, -11.81], [1.965, 7.066, -10.111], [-1.952, 7.063, -10.104], [0.004, 11.436, -10.003], [0.004, 5.623, -9.942], [1.988, 8.518, -8.039], [-1.982, 8.518, -8.037], [0.004, 10.104, -8.04], [0.004, 4.338, -7.987], [-4.012, 5.692, -6.018], [-2.006, 6.986, -6.018], [0.0, 5.692, -6.018], [2.006, 6.986, -6.018], [2.006, 2.846, -4.012], [-2.006, 2.846, -4.012], [0.0, 10.09, -4.012], [0.0, 4.398, -4.012], [-4.012, 5.692, -2.006], [-2.006, 6.986, -2.006], [0.0, 5.692, -2.006], [2.006, 6.986, -2.006], [2.006, 2.846, 0.0], [-2.006, 2.846, 0.0], [0.0, 10.09, 0.0], [0.0, 4.398, 0.0], [-4.012, 5.692, 2.006], [-2.006, 6.986, 2.006], [0.0, 5.692, 2.006], [2.006, 6.986, 2.006], [2.006, 2.846, 4.012], [-2.006, 2.846, 4.012], [0.0, 10.09, 4.012], [0.0, 4.398, 4.012], [-4.012, 5.692, 6.018], [-2.006, 6.986, 6.018], [0.0, 5.692, 6.018], [2.006, 6.986, 6.018], [-0.014, 10.077, 8.007], [0.005, 4.385, 8.006], [2.0, 8.54, 8.038], [-2.011, 8.513, 8.059], [-0.019, 11.37, 10.0], [0.004, 5.678, 9.999], [1.999, 6.98, 10.052], [-2.013, 6.943, 10.068], [-0.061, 10.036, 11.948], [0.038, 4.344, 11.947], [1.992, 8.422, 12.136], [-2.018, 8.341, 12.196], [-0.047, 11.246, 14.036], [0.025, 5.554, 14.034], [0.018, 2.626, 14.402], [-0.042, 8.319, 14.403], [-2.017, 6.935, 14.433], [1.994, 7.065, 14.424], [-2.02, 4.119, 14.531], [-0.009, 9.799, 16.356], [-0.016, 4.106, 16.35], [0.006, 6.884, 16.42], [-0.03, 1.192, 16.423], [1.994, 5.431, 16.155], [-2.017, 8.376, 16.36], [-2.017, 5.531, 16.419], [1.995, 8.351, 16.471], [1.997, 6.884, 18.417], [-0.008, 11.189, 18.441], [-2.013, 4.086, 18.467], [-0.007, 2.657, 18.427], [-2.013, 6.944, 18.454], [-0.007, 5.494, 18.436], [1.998, 4.098, 18.345], [-0.008, 8.352, 18.424], [-0.003, 6.933, 20.479], [2.003, 5.489, 20.467], [0.014, 9.771, 20.49], [2.005, 8.334, 20.485], [0.0, 1.238, 20.495], [-2.006, 5.512, 20.503], [-0.017, 4.072, 20.49], [-2.008, 8.368, 20.469], [-2.001, 6.94, 22.541], [-0.0, 5.51, 22.53], [2.001, 4.077, 22.521], [0.004, 8.349, 22.537], [2.004, 6.922, 22.528], [0.004, 11.204, 22.54], [-1.998, 4.074, 22.548], [0.0, 2.642, 22.556]]}, "structure_relaxed_in_r2scan": {"lattice_angstrom": [[4.012, 5.692, 0.0], [-4.012, 5.692, 0.0], [0.008, -2.113, 42.506]], "species": ["Ga", "Ga", "Ga", "Ga", "Ni", "Ni", "Ni", "Ni", "Ga", "Ga", "Ga", "Ga", "Ni", "Ni", "Ni", "Ni", "P", "P", "Ni", "Al", "Al", "In", "P", "P", "In", "P", "P", "Al", "Al", "In", "In", "P", "P", "Al", "P", "Al", "P", "In", "In", "P", "P", "Al", "P", "Al", "P", "In", "In", "P", "P", "Al", "P", "Al", "P", "In", "In", "P", "P", "Al", "P", "Al", "P", "P", "P", "In", "In", "Al", "Al", "P", "P", "P", "P", "In", "In", "Ga", "Ga", "Ga", "Ga", "Ni", "Ni", "Ni", "Ni", "Ni", "Ni", "Ni", "Ga", "Ga", "Ga", "Ga", "Ni", "Ga", "Ni", "Ga", "Ni", "Ga", "Ni", "Ga", "Ni", "Ga", "Ni", "Ga", "Ni", "Ga", "Ni", "Ga", "Ni", "Ga", "Ni", "Ga", "Ni", "Ga", "Ni", "Ga"], "cartesian_positions_angstrom": [[-2.013, 7.627, -17.871], [1.999, 7.622, -17.882], [-2.014, 4.802, -17.823], [1.999, 4.81, -17.821], [-0.009, 6.209, -17.927], [-0.013, 9.072, -17.852], [-0.006, 0.542, -17.977], [-0.004, 3.35, -17.829], [0.0, 7.638, -15.9], [0.0, 4.784, -15.807], [-0.004, 1.897, -15.827], [-0.004, 10.529, -15.807], [-2.023, 3.402, -15.687], [2.02, 3.396, -15.693], [-2.01, 6.16, -15.49], [2.009, 6.162, -15.479], [1.915, 7.708, -13.916], [-1.925, 7.703, -13.918], [-0.002, 6.355, -13.797], [-1.994, 4.654, -13.574], [1.997, 4.648, -13.574], [-0.007, 2.049, -12.287], [0.002, 10.496, -12.207], [0.003, 4.672, -12.146], [-0.006, 7.975, -11.827], [1.948, 7.048, -10.105], [-1.941, 7.046, -10.104], [0.002, 11.44, -10.014], [0.004, 5.605, -9.93], [1.978, 8.514, -8.046], [-1.973, 8.515, -8.045], [0.003, 10.116, -8.032], [0.003, 4.325, -7.967], [-4.012, 5.692, -6.018], [-2.006, 6.986, -6.018], [0.0, 5.692, -6.018], [2.006, 6.986, -6.018], [2.006, 2.846, -4.012], [-2.006, 2.846, -4.012], [0.0, 10.09, -4.012], [0.0, 4.398, -4.012], [-4.012, 5.692, -2.006], [-2.006, 6.986, -2.006], [0.0, 5.692, -2.006], [2.006, 6.986, -2.006], [2.006, 2.846, 0.0], [-2.006, 2.846, 0.0], [0.0, 10.09, 0.0], [0.0, 4.398, 0.0], [-4.012, 5.692, 2.006], [-2.006, 6.986, 2.006], [0.0, 5.692, 2.006], [2.006, 6.986, 2.006], [2.006, 2.846, 4.012], [-2.006, 2.846, 4.012], [0.0, 10.09, 4.012], [0.0, 4.398, 4.012], [-4.012, 5.692, 6.018], [-2.006, 6.986, 6.018], [0.0, 5.692, 6.018], [2.006, 6.986, 6.018], [-0.014, 10.079, 7.999], [0.008, 4.385, 7.997], [2.002, 8.543, 8.034], [-2.009, 8.511, 8.059], [-0.025, 11.381, 9.985], [0.016, 5.685, 9.982], [2.0, 6.997, 10.04], [-2.009, 6.942, 10.059], [-0.067, 10.055, 11.943], [0.053, 4.356, 11.937], [1.997, 8.467, 12.118], [-2.012, 8.345, 12.192], [-0.013, 11.239, 14.05], [-0.007, 5.548, 14.041], [0.015, 2.61, 14.398], [-0.037, 8.301, 14.398], [-2.015, 6.946, 14.437], [1.994, 7.049, 14.412], [-2.015, 4.076, 14.544], [0.0, 9.772, 16.363], [-0.02, 4.085, 16.365], [0.006, 6.874, 16.429], [-0.031, 1.178, 16.414], [1.995, 5.412, 16.128], [-2.017, 8.362, 16.355], [-2.017, 5.518, 16.4], [1.997, 8.325, 16.469], [1.998, 6.865, 18.4], [-0.008, 11.188, 18.45], [-2.019, 4.08, 18.434], [-0.006, 2.658, 18.441], [-2.013, 6.93, 18.453], [-0.006, 5.487, 18.455], [2.003, 4.099, 18.289], [-0.009, 8.346, 18.445], [-0.004, 6.927, 20.519], [2.001, 5.484, 20.473], [0.016, 9.774, 20.514], [2.005, 8.339, 20.481], [-0.001, 1.241, 20.511], [-2.007, 5.508, 20.51], [-0.022, 4.078, 20.532], [-2.009, 8.378, 20.468], [-1.999, 6.95, 22.542], [0.001, 5.514, 22.571], [2.01, 4.082, 22.546], [0.002, 8.345, 22.574], [2.0, 6.933, 22.526], [-0.0, 11.226, 22.552], [-2.01, 4.08, 22.568], [-0.002, 2.647, 22.589]]}}], "notes_on_the_results": {"notes": ["the search could add or remove atoms at the chemical potentials given, as if from a reservoir, and the interface energy includes what that gained; had the two crystals been their only source, with pure elements left over or the alloy's proportions shifted, the same cells would give 1.09 J/m², or less if those elements reacted in turn"]}, "run_times": ["structure search with the learned potential PET-MAD, 3 runs (112 to 164 atoms): 513 to 750 s each on 16 vCPUs (AMD EPYC, Intel Xeon).", "r²SCAN relaxation in our DFT code, 3 runs (112 to 164 atoms): 69 to 213 s each on 16 vCPUs (AMD EPYC, Intel Xeon).", "r²SCAN single point in our DFT code (150 atoms): 1,322 s on 16 vCPUs (Intel Xeon).", "r²SCAN single point in our DFT code, 2 runs (112 to 164 atoms): 127 to 356 s each on 16 vCPUs (AMD EPYC)."]}